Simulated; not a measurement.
{"formula": "Sr2Au2Zn", "space_group": "C2/m", "property": "optical response and colour of a metal", "method": {"name": "r²SCAN", "program": "dft", "known_error": "In our tests on 21 metals, its reflectance near 633 nm missed the measured one by 4 percentage points in the median, but by 19 to 28 in copper, TiN and AuAl₂, and in an earlier test by 38 in VN."}, "notes": ["The spectrum is that of independent particles, without local fields or spin–orbit coupling. The free electrons' damping isn't calculated, but taken as 0.1 eV. The transitions between bands are smeared by 0.1 eV, and their lifetimes, which would smooth peaks and dips, are left out.", "A reflectance is a flat surface's at normal incidence, and the colour is that of its mirror reflection in daylight. They and ε are means over polarisations. The film is free-standing and has that mean ε, and the sunlight is AM1.5G. The sphere is far smaller than the wavelength, and a value for a range is a mean over photon energy. The dip is the lowest clear local minimum from 390 to 750 nm, and its place is only rough.", "r²SCAN puts the filled d bands of Au too high, so any transitions from them begin too low, in a true metal by some tenths of an eV.", "The lowest plasmon is taken as the first energy at which ε₁ rises through zero with an ε₂ under 2, or under 5 if that zero is sharp. The strongest peak of energy loss can lie far higher. Over 8 eV ε₁ often grazes zero, so the plasmon can be many eV wide, and another zero could have counted. Its energy hasn't been tested against measurement."], "values": {"unscreened_plasma_energy_of_free_electrons_eV": 3.26, "least_unscreened_plasma_energy_over_polarisations_eV": 2.71, "polarisation_of_plasmon_and_onset": "in the direction in which the crystal conducts best", "lowest_plasmon_eV": 8.24, "interband_onset_eV": null, "reflectance_percent": {"450 nm": 54, "550 nm": 56, "633 nm": 63, "650 nm": 63}, "permittivity_at_633_nm": {"ε1": -8.2, "ε2": 11}, "dip_in_reflectance": {"wavelength_nm": 510, "reflectance_percent": 53}, "interband_ε2": {"0.5 eV": 87, "0.75 eV": 50, "1 eV": 27, "1.25 eV": 24, "1.5 eV": 19, "2 eV": 10, "3 eV": 5.8, "5 eV": 4.8}, "plasmonic_quality_−ε1/ε2_at_633_nm": 0.74, "colour_CIELAB": {"L*": 80, "a*": 4, "b*": 2, "C*": 5}, "sunlight_absorbed_by_an_opaque_piece_percent": 36, "daylight_through_a_10_nm_film_percent": 40, "width_of_hyperbolic_range_eV": 0.0, "absorption_of_a_small_sphere_in_water_um2_per_um3": {"400 to 700 nm": 30, "700 to 1350 nm": 6.0}, "mean_interband_ε2_from_800_to_2500_nm": 37}, "structure": {"cell": {"a": 11.423, "b": 4.556, "c": 11.477, "beta": 118.47}, "sites": [["Sr", "4i", 0.0123, 0, 0.34], ["Sr", "4i", 0.1907, 0, 0.1117], ["Au", "4i", 0.3475, 0, 0.433], ["Au", "4i", 0.4881, 0, 0.1224], ["Zn", "4i", 0.2788, 0, 0.6459]], "relaxed_in": "r²SCAN", "starting_structure": "a calculated one from the Alexandria database"}, "ground_state": {"method": "r²SCAN", "program": "dft", "energy_above_hull_meV_per_atom": 15, "magnetic_order": "none"}, "notes_on_the_results": {"notes": ["The free electrons' plasma energy is 3.26 eV (3.7 along b, 3.2 at 41° from c and 2.7 at 13° from a). The plasmon is given for light polarised in the direction in which the crystal conducts best. That polarisation's ε₁ first rises through zero at 3.91 eV, but with an ε₂ of 2.0 that is too damped to count as a plasmon. With such a loss a zero counts only if its width is under a fifth of its energy, and this one's width is 1.04 eV. The lowest zero that is sharp, or has little loss, is the plasmon at 8.24 eV.", "Up to 8 eV, the mean ε₂ of the transitions between bands has a local peak of 4.8 at 5.1 eV. For light polarised in the direction in which the crystal conducts best, the ε₂ of the transitions between bands is already over 1 at 0.3 eV, the lowest energy that is looked at, so no onset is given. A clear window, in which it stays under 1 just above the plasmon, is looked for only where the plasmon lies under 5 eV.", "At 633 nm, by axis, ε is −11 + 12i along b, −9.4 + 10i at 44° from a and −4.7 + 11i at 16° from c. Depending on the polarisation, the reflectance runs from 56 to 68%, a contrast of 11 points by the unrounded values.", "Between 0.5 and 5 eV, a small sphere of it in water absorbs with its most prominent peak at 3.52 eV, where its cross-section for each volume is 86 μm² per μm³ and ε is −3.1 + 3.5i for the polarisation that absorbs most. The sphere's plasmon needs ε₁ near −3.5 and a small ε₂.", "From 4.89 eV to 5.49 eV, ε₁ is negative for one polarisation and positive for another, and that is the widest of several such stretches. But to count as hyperbolic it has to be larger in size than ε₂ in both, and no such range is 0.05 eV wide. Within that stretch it comes nearest at 5.30 eV, where ε is −0.34 + 4.6i at 44° from a and 0.38 + 5.2i along b."]}, "run_times": {"this_property": ["r²SCAN single point with independent-particle optics (10 atoms, 288 k-points, 144-point k-mesh for the optics, 164 bands, k·p interpolation between the k-points): 59 s on 16 vCPUs (AMD EPYC)."]}}